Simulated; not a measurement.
{"formula": "Y2ZnGa3", "space_group": "Imm2", "property": "Bader charges", "method": {"name": "r²SCAN, with Bader's analysis of the density", "program": "our DFT code", "known_error": "In our tests on over 100 crystals, our DFT code's and VASP's mean charges of an element differed by 0.01 e in the median, and by about 0.3 e at most, in perchlorates, where our DFT code's match a calculation with all the electrons."}, "notes": ["A Bader charge is not an oxidation state: in a salt it's usually smaller, and in an alloy it also counts how the atoms share the space.", "Our own script averages the atoms' charges, and gives any maximum of the density on a bond between two like atoms of a non-metal or metalloid to those atoms.", "Electrons between the atoms, as in an electride, count as an atom's unless the density has a maximum there."], "structure": {"cell": {"a": 4.315, "b": 7.521, "c": 7.463}, "sites": [["Y", "4d", 0, 0.2495, 0], ["Zn", "2a", 0, 0, 0.3315], ["Ga", "2a", 0, 0, 0.6635], ["Ga", "2b", 0, 0.5, 0.3348], ["Ga", "2b", 0, 0.5, 0.6699]], "relaxed_in": "r²SCAN", "starting_structure": "a calculated one from the Alexandria database"}, "values": {"mean_charges_e": {"Y": 1.6, "Zn": -0.6, "Ga": -0.87}, "mean_basin_volumes_Å3": {"Y": 16.5, "Zn": 19.8, "Ga": 22.8}}, "ground_state": {"method": "r²SCAN", "program": "our DFT code", "energy_above_hull_meV_per_atom": 28, "magnetic_order": "none"}, "run_times": {"this_property": ["Our DFT code, r²SCAN single point with Bader charges (6 atoms, 768 k-points): 36 s on 4 vCPUs (AMD EPYC)."]}}